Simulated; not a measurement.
{"formula": "SrPt2Al", "space_group": "R-3m", "property": "surface energy and work function", "of": {"face": "(0 0 0 1)", "termination": "half a plane of Al, with Sr at 0.66 Å beneath it as cut"}, "method": {"name": "r²SCAN on a slab", "program": "dft", "known_error": "In our r²SCAN tests, work functions were 0.2 eV too low on average and up to 0.7 (37 faces of 16 crystals), and five elements' mean surface energies within 21% of measurement; compounds' are untested."}, "notes": ["The surface stress is rough: in our test on one face of a metal, it went from 0.8 to 1.9 N/m with the mesh and the thickness.", "The cut leaves half of one plane on each side, and a face that ends in a whole plane can have very different values.", "The cut breaks 21.1 Sr–Pt (3.23 Å), 10.6 Pt–Al (2.68 Å), 10.6 Sr–Al (3.37 Å) and 10.6 Sr–Sr (3.56 Å) bonds per nm², for the two new faces together.", "The slab is bare and stoichiometric. A learned potential (PET-OMat) chose its cut and starting positions, from which r²SCAN relaxed it. A reconstruction may have been missed, and no other thickness was tried.", "The values leave out spin–orbit coupling."], "structure": {"cell": {"a": 5.726, "c": 24.248}, "sites": [["Sr", "3a", 0, 0, 0], ["Sr", "6c", 0, 0, 0.1395], ["Pt", "18h", 0.1661, 0.8339, 0.4127], ["Al", "3b", 0, 0, 0.5], ["Al", "6c", 0, 0, 0.3329]], "relaxed_in": "r²SCAN", "starting_structure": "a guess, made by putting other elements into another crystal's structure, and relaxing or resizing it with learned potentials", "slab": {"atoms": 48, "thickness_A": 16.2, "surface_cell": {"a": 5.73, "b": 9.92, "gamma": 90.0}}}, "values": {"surface_energy_J_per_m2": 0.92, "work_function_eV": 2.43, "tensile_surface_stress_averaged_over_directions_N_per_m": 1.9, "outer_atoms_move_out_from_slab_middle_A": {"Al": -0.35}}, "ground_state": {"method": "r²SCAN", "program": "dft", "energy_above_hull_meV_per_atom": 6, "magnetic_order": "none"}, "notes_on_the_results": {"notes": ["Another cut of this face gives 0.97 J/m², as the mean of its two sides."]}, "run_times": {"this_property": ["The learned potential PET-OMat, first guess at the structure, which DFT may not use (12 atoms): 7 s on 4 vCPUs (Intel Xeon).", "The learned potential PET-OMat, screening and relaxations of candidate slabs, 3 runs (at most 112 atoms): from 45 s (1 face) to 3.3 min (13 faces) on 16 vCPUs, summing to 5.6 min.", "r²SCAN relaxation in a fixed cell, 5 runs (cell with vacuum): from 32 s (24 atoms, 49 k-points, 4 steps) to 3.5 min (72 atoms, 20 k-points, 6 steps) on 16 vCPUs, summing to 8.4 min.", "r²SCAN single point, 10 runs: from 24 s (12 atoms, 900 k-points) to 4.6 min (48 atoms, 60 k-points, cell with vacuum) on 16 vCPUs, summing to 20 min.", "Together these used 9.1 vCPU-hours.", "These runs were for 5 cuts of its faces together."]}}